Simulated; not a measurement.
{"formula": "Li4TeO5", "space_group": "P-1", "property": "quasiparticle band gap", "method": {"name": "G₀W₀ from r²SCAN, without phonons or spin–orbit coupling, but for the values that name the coupling", "program": "dft", "known_error": "In our tests on 25 oxides such as SnO₂, CaO and LaAlO₃, G₀W₀ from r²SCAN missed 12 measured band gaps by 0.4 eV on average, either way, and lay 0.3 above 13 edges of absorption."}, "notes": ["For the gap with spin–orbit coupling, each band edge is moved as the coupling moves it in r²SCAN.", "Excitons absorb light below this gap: by some tens of meV in a covalent semiconductor, by up to several tenths of an eV in an oxide, and by 1 to 4 eV where molecular ions or separate groups, such as NO₂⁻ or VO₄³⁻, hold them.", "The DFT code gives the quasiparticle levels, and our own scripts extrapolate them in plane waves and k-points and interpolate them onto a denser mesh of k-points.", "Coordinates of k are in the reciprocal axes of the conventional cell."], "structure": {"cell": {"a": 5.1, "b": 5.162, "c": 7.749, "alpha": 107.7, "beta": 101.99, "gamma": 101.72}, "sites": [["Li", "1a", 0, 0, 0], ["Li", "1f", 0.5, 0, 0.5], ["Li", "2i", 0.0739, 0.196, 0.6813], ["Li", "2i", 0.2043, 0.3861, 0.3961], ["Li", "2i", 0.271, 0.6058, 0.1127], ["Te", "2i", 0.3911, 0.7893, 0.788], ["O", "2i", 0.0755, 0.6101, 0.847], ["O", "2i", 0.1636, 0.817, 0.5725], ["O", "2i", 0.2812, 0.0097, 0.2494], ["O", "2i", 0.3677, 0.1688, 0.9561], ["O", "2i", 0.449, 0.4384, 0.6694]], "relaxed_in": "r²SCAN", "starting_structure": "a measured one from the Crystallography Open Database"}, "values": {"band_gap_eV": 6.12, "gap_type": "indirect", "valence_top_at": "near k = (0.34, 0.17, −0.13)", "conduction_bottom_at": "Γ", "least_direct_gap_eV": 6.3, "least_direct_gap_at": "Γ", "numerical_error_eV": 0.07, "quasiparticle_weight_at_valence_top": 0.79, "quasiparticle_weight_at_conduction_bottom": 0.83, "gap_between_the_same_states_in_r²SCAN_eV": 3.76, "gap_between_the_same_states_with_bare_exchange_eV": 13.6, "band_gap_with_spin_orbit_eV": 6.12, "least_direct_gap_with_spin_orbit_eV": 6.3}, "ground_state": {"method": "r²SCAN", "program": "dft", "energy_above_hull_meV_per_atom": 0, "band_gap_eV": 3.75, "band_gap_with_spin_orbit_eV": 3.76, "magnetic_order": "none"}, "notes_on_the_results": {"notes": ["On 40 k-points, with the screening and the empty bands cut off at 100 eV, G₀W₀'s gap is an unconverged 5.93 eV. Extrapolating the mesh, from 18 and 40 points, changes that by −0.02 eV. Extrapolating the basis, by runs with harder PAW files and cutoffs of up to 260 eV on a coarser mesh, and by a remainder that is fitted to higher cutoffs in small cells, changes it by +0.21 eV. An edge lies between the mesh's points, where the correction is interpolated. The numerical error is about ±0.07 eV, mostly from the basis.", "Spin–orbit coupling changes r²SCAN's gap by under 0.02 eV."]}, "run_times": {"this_property": ["G₀W₀@r²SCAN quasiparticle energies with their ground state, 4 runs (20 atoms): from 9 s (4 k-points, 472 bands, 100 eV screening cutoff) to 37 s (4 k-points, 935 bands, 165 eV screening cutoff) on 4 vCPUs (Intel Xeon), summing to 95 s.", "G₀W₀@r²SCAN quasiparticle energies with their ground state, 2 runs (20 atoms): 47 s (40 k-points, 472 bands, 100 eV screening cutoff) and 54 s (4 k-points, 1,792 bands, 260 eV screening cutoff) on 16 vCPUs (Intel Xeon).", "r²SCAN single point with band energies (20 atoms, 60 k-points, bands at 25 k-points): 7 s on 16 vCPUs (Intel Xeon).", "r²SCAN single point with band energies (20 atoms, 60 k-points, bands at 1 k-point): 11 s on 4 vCPUs (Intel Xeon).", "r²SCAN+SOC single point with band energies (20 atoms, 60 k-points, with a search for the band edges over many further k-points): 11 s on 16 vCPUs (AMD EPYC).", "Together these used 39 vCPU-minutes."]}}